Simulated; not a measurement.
{"formula": "CsIO3", "space_group": "R3m", "property": "relaxed structure and ground state", "method": {"name": "revPBE", "program": "dft", "in_general": "The crystal is relaxed with density functional theory in a plane-wave PAW code, using revPBE, a GGA functional, with spin. DFT starts from a learned potential's guess (PET-MAD or PET-OMat) where that lies near the starting structure, and from the starting structure too where the guess goes far. A few collinear magnetic orders are tried wherever a moment survives, and the relaxation keeps the starting symmetry unless such an order lowers it. All this is at 0 K, for perfectly ordered crystals, without zero-point energy, spin–orbit coupling, a Hubbard U or long-range dispersion forces."}, "structure": {"cell": {"a": 6.955, "c": 9.156}, "sites": [["Cs", "3a", 0, 0, 0], ["I", "3a", 0, 0, 0.4909], ["O", "9b", 0.1372, 0.8628, 0.4038]], "relaxed_in": "revPBE", "starting_structure": "a calculated one from the Open Quantum Materials Database", "before_relaxation": {"space_group": "R3m", "cell": {"a": 6.53, "c": 8.004}, "sites": [["Cs", "3a", 0, 0, 0], ["I", "3a", 0, 0, 0.4803], ["O", "9b", 0.1435, 0.8565, 0.373]]}}, "values": {"volume_Å3_per_atom": 25.57, "density_g_per_cm3": 4.0, "formation_energy_eV_per_atom": -0.809, "band_gap_eV": 3.6, "least_direct_gap_eV": 3.6, "magnetic_order": "none"}, "notes_on_the_results": {"notes": ["Relaxed CsIO₃: space group R3m, 5 atoms in the primitive cell, 25.57 Å³ per atom, 4.00 g/cm³", "Neighbours: Cs has 9 O (3 at 3.37 and 6 at 3.55 Å) [3 more O at 4.05 Å]. I has 3 O at 1.84 Å [IO₃ trigonal pyramid]. O has 1 I at 1.84 Å and 3 Cs (1 at 3.37 and 2 at 3.55 Å).", "Formation energy: −0.809 eV per atom, from bcc Cs (space group Im-3m), solid I₂ (space group Cmce) and O₂ molecules.", "Magnetism: no moments survive from a start with parallel spins.", "Band gap (revPBE): 3.60 eV, direct, at the zone-boundary point k = (0, 0, 1.5). Here k is in the reciprocal axes of the conventional cell."]}, "run_times": {"this_calculation": ["revPBE single point, 2 runs (5 atoms): 5 s (108 k-points, spin-polarised) and 11 s (324 k-points) on 4 vCPUs (AMD EPYC).", "revPBE relaxation, 2 runs (5 atoms): 6 s (80 k-points, 2 steps) and 16 s (108 k-points, 8 steps) on 4 vCPUs (Intel Xeon).", "revPBE single point with band energies, 2 runs (5 atoms, 80 k-points): 8 s (bands at 17 k-points) and 12 s (bands at 69 k-points) on 4 vCPUs (AMD EPYC).", "Together these used 3.9 vCPU-minutes."]}}